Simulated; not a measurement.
{"series": "Wet etching of Si(SiH₃)₂(OH)–H, with 3 further water molecules", "what_changes": "the etchant", "about": "These values are gathered from the members' own records, and the series may have further members that aren't given here. A pair of members is compared in the methods that have both. The methods disagree on it if two put it in opposite orders, each by more than any stated margin, and it's otherwise too close to tell if one is within that margin. Signs are counted likewise. A percentage is null where the mean size is within the margin. Agreement between methods doesn't show that they're right.", "quantities": [{"quantity": "the free-energy barrier at 25 °C, in kJ/mol, as the largest rise from the separate reactants, their complex or an intermediate", "methods_and_checks": ["Each cluster is a free molecule, whose name gives the bond that breaks after a dash, or as atoms 1 and 2 of its SMILES, and one step's rate isn't a film's etch rate. The functionals' values are def2-TZVPD single points by PySCF 2.15.1, in SMD water unless another continuum is named, on B3LYP-D4's structures, which a learned potential proposed, and with B3LYP-D4's vibrations. Any CCSD(T) is Psi4 1.11's DLPNO, with MP2's correction to the basis limit and ωB97M-V's solvation. The separate reactants are the cluster alone, and the etchant with its waters, each at 1 mol/L but for water, which is pure. Every method's barrier is along the path whose top is the lowest found by ωB97M-V, though it may start from a minimum beside that path, and every method's highest free energy is on that same path, which needn't be the lowest by the other methods. These calculations missed their check against measurements. ωB97M-V's barriers are 13 kJ/mol (17%) off on average for molecules in water, and order 49 of 53 clearly different pairs rightly, but its differences are about as far off as the measured ones are large. Against films' etch rates it's 27 kJ/mol (30%) off for Si, Ge and their compounds, and 44 (54%) too low for metals' oxides. It orders only 24 of 35 clear pairs of films rightly, and wrongly makes nitride faster than silica in dilute HF, and Ge slower than Si in H₂O₂.", {"for": ["OH⁻", "H₃O⁺ (hydrolysis)", "water, helped by H₃PO₄", "water, helped by NH₃", "OH⁻ with N(CH₃)₄⁺"], "about": "Water's own path also runs in such a bath, so a barrier above water's doesn't mean that this etchant slows the step."}, {"for": ["H₃O⁺ (hydrolysis)"], "about": "H₃O⁺ has to stay beside the bond, and one of its own few waters attacks, so its barrier is probably higher than in a bath. "}, {"for": ["HF with H₃O⁺", "F⁻ with NH₄⁺", "HF₂⁻ with NH₄⁺", "OH⁻ with N(CH₃)₄⁺", "H₂O₂ with HF, as an oxidant", "H₂O₂ with F⁻, as an oxidant", "H₂O₂ with NH₃, as an oxidant", "H₂O₂ with HCl, as an oxidant", "peracetic acid with HF, as an oxidant", "H₂SO₅, as an oxidant"], "about": "The etchant's parts start together, and the cost of bringing them together from a dilute bath is left out."}, {"for": ["H₂O₂, as an oxidant", "HO₂⁻, as an oxidant", "peracetic acid, as an oxidant", "H₂O₂ with HF, as an oxidant", "H₂O₂ with F⁻, as an oxidant", "H₂O₂ with NH₃, as an oxidant", "H₂O₂ with HCl, as an oxidant", "peracetic acid with HF, as an oxidant", "H₂SO₅, as an oxidant"], "about": "In our oxidations by peroxides, ωB97M-V is on average 14 kJ/mol (about 12% of the barrier) above CCSD(T) at 100 highest saddles whose O–O is over 1.7 Å, by up to 49, but on average level with it at 292 shorter ones. So a barrier with a long O–O is probably too high, and its choice between two mechanisms with unlike O–O lengths is unreliable."}, {"for": ["H₂O₂, as an oxidant", "HO₂⁻, as an oxidant", "peracetic acid, as an oxidant", "H₂O₂ with HF, as an oxidant", "H₂O₂ with F⁻, as an oxidant", "H₂O₂ with NH₃, as an oxidant", "H₂O₂ with HCl, as an oxidant", "peracetic acid with HF, as an oxidant", "H₂SO₅, as an oxidant", "ClO⁻, as an oxidant"], "about": "The products' complex is the lowest oxidised form that was found, which may lie further steps beyond the last saddle."}, {"for": ["ClO⁻, as an oxidant"], "about": "The search sought only the transfer of the oxidant's O, and not of its Cl, which may be much faster."}], "members": [{"member": "water", "note": "Associative.", "ωB97M-V": 99.6, "PBE0-D3(BJ)": 89.5, "r²SCAN-D4": 81.5, "LC-ωPBE-D3(BJ)": 100.5, "CCSD(T)": 111.6, "ωB97M-V in C-PCM": 109.0}, {"member": "OH⁻", "note": "Associative. Its record lists a doubt.", "ωB97M-V": 50.2, "PBE0-D3(BJ)": 54.1, "r²SCAN-D4": 51.2, "LC-ωPBE-D3(BJ)": 55.3, "CCSD(T)": 64.7, "ωB97M-V in C-PCM": 48.2}, {"member": "H₃O⁺ (hydrolysis)", "note": "Direct.", "PBE0-D3(BJ)": 108.3, "r²SCAN-D4": 98.3, "LC-ωPBE-D3(BJ)": 117.6, "CCSD(T)": 125.0, "ωB97M-V in C-PCM": 118.5}, {"member": "HF", "note": "Associative.", "ωB97M-V": 65.5, "PBE0-D3(BJ)": 62.6, "r²SCAN-D4": 55.8, "LC-ωPBE-D3(BJ)": 68.5, "CCSD(T)": 76.3, "ωB97M-V in C-PCM": 70.5}, {"member": "F⁻", "note": "Associative.", "ωB97M-V": 83.9, "PBE0-D3(BJ)": 77.3, "r²SCAN-D4": 63.1, "LC-ωPBE-D3(BJ)": 91.6, "CCSD(T)": 94.1, "ωB97M-V in C-PCM": 74.8}, {"member": "HF₂⁻", "note": "Associative.", "ωB97M-V": 60.5, "PBE0-D3(BJ)": 64.4, "r²SCAN-D4": 53.8, "LC-ωPBE-D3(BJ)": 69.5, "CCSD(T)": 71.0, "ωB97M-V in C-PCM": 58.6}, {"member": "HF with H₃O⁺", "note": "Associative. Its zero leaves out the coming together of HF and H₃O⁺ from a dilute bath, whose free energy is +21 kJ/mol by ωB97M-V at 1 mol/L, from three waters round each.", "ωB97M-V": 67.3, "PBE0-D3(BJ)": 64.4, "r²SCAN-D4": 54.2, "LC-ωPBE-D3(BJ)": 71.1, "CCSD(T)": 74.6, "ωB97M-V in C-PCM": 70.2}, {"member": "F⁻ with NH₄⁺", "note": "Associative. Its zero leaves out the coming together of F⁻ and NH₄⁺ from a dilute bath, whose free energy is −6 kJ/mol by ωB97M-V at 1 mol/L, from three waters round each.", "ωB97M-V": 82.8, "PBE0-D3(BJ)": 73.5, "r²SCAN-D4": 63.0, "LC-ωPBE-D3(BJ)": 91.6, "CCSD(T)": 92.2, "ωB97M-V in C-PCM": 72.0}, {"member": "HF₂⁻ with NH₄⁺", "note": "Associative. Its zero leaves out the coming together of HF₂⁻ and NH₄⁺ from a dilute bath, whose free energy is +11 kJ/mol by ωB97M-V at 1 mol/L, from three waters round each.", "ωB97M-V": 72.3, "PBE0-D3(BJ)": 61.4, "r²SCAN-D4": 55.6, "LC-ωPBE-D3(BJ)": 74.7, "ωB97M-V in C-PCM": 75.7}, {"member": "water, helped by H₃PO₄", "note": "Associative.", "ωB97M-V": 107.5, "PBE0-D3(BJ)": 97.9, "r²SCAN-D4": 92.5, "LC-ωPBE-D3(BJ)": 106.1, "ωB97M-V in C-PCM": 113.4}, {"member": "water, helped by NH₃", "note": "Associative. Its record lists a doubt.", "ωB97M-V": 72.6, "PBE0-D3(BJ)": 67.1, "r²SCAN-D4": 58.7, "LC-ωPBE-D3(BJ)": 73.2, "CCSD(T)": 88.6, "ωB97M-V in C-PCM": 79.4}, {"member": "OH⁻ with N(CH₃)₄⁺", "note": "Associative. Its zero leaves out the coming together of C₄H₁₂N⁺ and OH⁻ from a dilute bath, whose free energy is +6 kJ/mol by ωB97M-V at 1 mol/L, from three waters round each. Its record lists a doubt.", "ωB97M-V": 59.6, "PBE0-D3(BJ)": 62.5, "r²SCAN-D4": 61.1, "LC-ωPBE-D3(BJ)": 61.7, "ωB97M-V in C-PCM": 50.4}, {"member": "NH₂O⁻", "note": "Associative.", "ωB97M-V": 53.9, "PBE0-D3(BJ)": 55.9, "r²SCAN-D4": 46.6, "LC-ωPBE-D3(BJ)": 56.2, "CCSD(T)": 65.9, "ωB97M-V in C-PCM": 54.6}, {"member": "H₂O₂, as an oxidant", "note": "Oxidation in several steps.", "ωB97M-V": 126.8, "PBE0-D3(BJ)": 107.7, "r²SCAN-D4": 71.3, "LC-ωPBE-D3(BJ)": 145.8, "CCSD(T)": 124.8, "ωB97M-V in C-PCM": 129.5}, {"member": "HO₂⁻, as an oxidant", "note": "Oxidation in several steps.", "ωB97M-V": 62.5, "PBE0-D3(BJ)": 53.1, "r²SCAN-D4": 31.7, "LC-ωPBE-D3(BJ)": 87.2, "CCSD(T)": 52.2, "ωB97M-V in C-PCM": 58.6}, {"member": "peracetic acid, as an oxidant", "note": "Oxidation in several steps.", "ωB97M-V": 97.9, "PBE0-D3(BJ)": 82.3, "LC-ωPBE-D3(BJ)": 113.4, "ωB97M-V in C-PCM": 106.1}, {"member": "H₂O₂ with HF, as an oxidant", "note": "Oxidation in several steps. Its zero leaves out the coming together of HF and H₂O₂ from a dilute bath, whose free energy is +10 kJ/mol by ωB97M-V at 1 mol/L, from three waters round each.", "ωB97M-V": 115.3, "PBE0-D3(BJ)": 92.3, "r²SCAN-D4": 63.4, "LC-ωPBE-D3(BJ)": 127.0, "CCSD(T)": 113.2, "ωB97M-V in C-PCM": 121.1}, {"member": "H₂O₂ with F⁻, as an oxidant", "note": "Oxidation in several steps. Its zero leaves out the coming together of F⁻ and H₂O₂ from a dilute bath, whose free energy is −6 kJ/mol by ωB97M-V at 1 mol/L, from three waters round each.", "ωB97M-V": 111.5, "PBE0-D3(BJ)": 93.8, "r²SCAN-D4": 60.4, "LC-ωPBE-D3(BJ)": 135.8, "CCSD(T)": 106.0, "ωB97M-V in C-PCM": 100.6}, {"member": "H₂O₂ with NH₃, as an oxidant", "note": "Oxidation in several steps. Its zero leaves out the coming together of NH₃ and H₂O₂ from a dilute bath, whose free energy is +3 kJ/mol by ωB97M-V at 1 mol/L, from three waters round each.", "ωB97M-V": 99.9, "PBE0-D3(BJ)": 81.3, "r²SCAN-D4": 47.5, "LC-ωPBE-D3(BJ)": 121.0}, {"member": "H₂O₂ with HCl, as an oxidant", "note": "Oxidation in several steps. Its zero leaves out the coming together of Cl⁻, H₃O⁺ and H₂O₂ from a dilute bath, whose free energy is +42 kJ/mol by ωB97M-V at 1 mol/L, from three waters round each.", "ωB97M-V": 104.8, "PBE0-D3(BJ)": 96.0, "r²SCAN-D4": 69.8, "LC-ωPBE-D3(BJ)": 118.7, "ωB97M-V in C-PCM": 98.0}, {"member": "peracetic acid with HF, as an oxidant", "note": "Oxidation in several steps. Its zero leaves out the coming together of C₂H₄O₃ and HF from a dilute bath, whose free energy is +7 kJ/mol by ωB97M-V at 1 mol/L, from three waters round each.", "ωB97M-V": 107.7, "PBE0-D3(BJ)": 88.5, "r²SCAN-D4": 58.2, "LC-ωPBE-D3(BJ)": 122.1, "ωB97M-V in C-PCM": 107.2}, {"member": "H₂SO₅, as an oxidant", "note": "Oxidation in several steps. Its zero leaves out the coming together of HSO₅⁻ and H₃O⁺ from a dilute bath, whose free energy is +20 kJ/mol by ωB97M-V at 1 mol/L, from three waters round each.", "ωB97M-V": 119.4, "LC-ωPBE-D3(BJ)": 132.4, "ωB97M-V in C-PCM": 119.5}, {"member": "ClO⁻, as an oxidant", "note": "Oxidation in several steps.", "ωB97M-V": 70.9, "PBE0-D3(BJ)": 54.8, "r²SCAN-D4": 32.4, "LC-ωPBE-D3(BJ)": 95.5, "CCSD(T)": 65.6, "ωB97M-V in C-PCM": 65.9}]}, {"quantity": "the path's highest free energy above the separate reactants at 25 °C, in kJ/mol", "methods_and_checks": ["Each cluster is a free molecule, whose name gives the bond that breaks after a dash, or as atoms 1 and 2 of its SMILES, and one step's rate isn't a film's etch rate. The functionals' values are def2-TZVPD single points by PySCF 2.15.1, in SMD water unless another continuum is named, on B3LYP-D4's structures, which a learned potential proposed, and with B3LYP-D4's vibrations. Any CCSD(T) is Psi4 1.11's DLPNO, with MP2's correction to the basis limit and ωB97M-V's solvation. The separate reactants are the cluster alone, and the etchant with its waters, each at 1 mol/L but for water, which is pure. Every method's barrier is along the path whose top is the lowest found by ωB97M-V, though it may start from a minimum beside that path, and every method's highest free energy is on that same path, which needn't be the lowest by the other methods. These calculations missed their check against measurements. ωB97M-V's barriers are 13 kJ/mol (17%) off on average for molecules in water, and order 49 of 53 clearly different pairs rightly, but its differences are about as far off as the measured ones are large. Against films' etch rates it's 27 kJ/mol (30%) off for Si, Ge and their compounds, and 44 (54%) too low for metals' oxides. It orders only 24 of 35 clear pairs of films rightly, and wrongly makes nitride faster than silica in dilute HF, and Ge slower than Si in H₂O₂.", {"for": ["OH⁻", "H₃O⁺ (hydrolysis)", "water, helped by H₃PO₄", "water, helped by NH₃", "OH⁻ with N(CH₃)₄⁺"], "about": "Water's own path also runs in such a bath, so a barrier above water's doesn't mean that this etchant slows the step."}, {"for": ["H₃O⁺ (hydrolysis)"], "about": "H₃O⁺ has to stay beside the bond, and one of its own few waters attacks, so its barrier is probably higher than in a bath. "}, {"for": ["HF with H₃O⁺", "F⁻ with NH₄⁺", "HF₂⁻ with NH₄⁺", "OH⁻ with N(CH₃)₄⁺", "H₂O₂ with HF, as an oxidant", "H₂O₂ with F⁻, as an oxidant", "H₂O₂ with NH₃, as an oxidant", "H₂O₂ with HCl, as an oxidant", "peracetic acid with HF, as an oxidant", "H₂SO₅, as an oxidant"], "about": "The etchant's parts start together, and the cost of bringing them together from a dilute bath is left out."}, {"for": ["H₂O₂, as an oxidant", "HO₂⁻, as an oxidant", "peracetic acid, as an oxidant", "H₂O₂ with HF, as an oxidant", "H₂O₂ with F⁻, as an oxidant", "H₂O₂ with NH₃, as an oxidant", "H₂O₂ with HCl, as an oxidant", "peracetic acid with HF, as an oxidant", "H₂SO₅, as an oxidant"], "about": "In our oxidations by peroxides, ωB97M-V is on average 14 kJ/mol (about 12% of the barrier) above CCSD(T) at 100 highest saddles whose O–O is over 1.7 Å, by up to 49, but on average level with it at 292 shorter ones. So a barrier with a long O–O is probably too high, and its choice between two mechanisms with unlike O–O lengths is unreliable."}, {"for": ["H₂O₂, as an oxidant", "HO₂⁻, as an oxidant", "peracetic acid, as an oxidant", "H₂O₂ with HF, as an oxidant", "H₂O₂ with F⁻, as an oxidant", "H₂O₂ with NH₃, as an oxidant", "H₂O₂ with HCl, as an oxidant", "peracetic acid with HF, as an oxidant", "H₂SO₅, as an oxidant", "ClO⁻, as an oxidant"], "about": "The products' complex is the lowest oxidised form that was found, which may lie further steps beyond the last saddle."}, {"for": ["ClO⁻, as an oxidant"], "about": "The search sought only the transfer of the oxidant's O, and not of its Cl, which may be much faster."}], "members": [{"member": "water", "ωB97M-V": 99.6, "PBE0-D3(BJ)": 89.5, "r²SCAN-D4": 81.5, "LC-ωPBE-D3(BJ)": 100.5, "CCSD(T)": 111.6, "ωB97M-V in C-PCM": 109.0}, {"member": "OH⁻", "ωB97M-V": 36.8, "PBE0-D3(BJ)": 39.5, "r²SCAN-D4": 32.3, "LC-ωPBE-D3(BJ)": 46.1, "CCSD(T)": 48.4, "ωB97M-V in C-PCM": 31.3}, {"member": "H₃O⁺ (hydrolysis)", "PBE0-D3(BJ)": 108.3, "r²SCAN-D4": 98.3, "LC-ωPBE-D3(BJ)": 117.6, "CCSD(T)": 125.0, "ωB97M-V in C-PCM": 118.5}, {"member": "HF", "ωB97M-V": 65.5, "PBE0-D3(BJ)": 62.6, "r²SCAN-D4": 55.8, "LC-ωPBE-D3(BJ)": 68.5, "CCSD(T)": 76.3, "ωB97M-V in C-PCM": 70.5}, {"member": "F⁻", "ωB97M-V": 83.9, "PBE0-D3(BJ)": 77.3, "r²SCAN-D4": 63.1, "LC-ωPBE-D3(BJ)": 91.6, "CCSD(T)": 94.1, "ωB97M-V in C-PCM": 74.8}, {"member": "HF₂⁻", "ωB97M-V": 60.5, "PBE0-D3(BJ)": 64.4, "r²SCAN-D4": 53.8, "LC-ωPBE-D3(BJ)": 69.5, "CCSD(T)": 71.0, "ωB97M-V in C-PCM": 58.6}, {"member": "HF with H₃O⁺", "ωB97M-V": 67.3, "PBE0-D3(BJ)": 64.4, "r²SCAN-D4": 54.2, "LC-ωPBE-D3(BJ)": 71.1, "CCSD(T)": 74.6, "ωB97M-V in C-PCM": 70.2}, {"member": "F⁻ with NH₄⁺", "ωB97M-V": 82.8, "PBE0-D3(BJ)": 73.5, "r²SCAN-D4": 63.0, "LC-ωPBE-D3(BJ)": 91.6, "CCSD(T)": 92.2, "ωB97M-V in C-PCM": 72.0}, {"member": "HF₂⁻ with NH₄⁺", "ωB97M-V": 72.3, "PBE0-D3(BJ)": 61.4, "r²SCAN-D4": 55.6, "LC-ωPBE-D3(BJ)": 74.7, "ωB97M-V in C-PCM": 75.7}, {"member": "water, helped by H₃PO₄", "ωB97M-V": 107.5, "PBE0-D3(BJ)": 97.9, "r²SCAN-D4": 92.5, "LC-ωPBE-D3(BJ)": 106.1, "ωB97M-V in C-PCM": 113.4}, {"member": "water, helped by NH₃", "ωB97M-V": 72.6, "PBE0-D3(BJ)": 67.1, "r²SCAN-D4": 58.7, "LC-ωPBE-D3(BJ)": 73.2, "CCSD(T)": 88.6, "ωB97M-V in C-PCM": 79.4}, {"member": "OH⁻ with N(CH₃)₄⁺", "ωB97M-V": 38.4, "PBE0-D3(BJ)": 41.1, "r²SCAN-D4": 36.9, "LC-ωPBE-D3(BJ)": 45.1, "ωB97M-V in C-PCM": 25.8}, {"member": "NH₂O⁻", "ωB97M-V": 42.4, "PBE0-D3(BJ)": 41.4, "r²SCAN-D4": 29.8, "LC-ωPBE-D3(BJ)": 49.0, "CCSD(T)": 54.1, "ωB97M-V in C-PCM": 36.6}, {"member": "H₂O₂, as an oxidant", "ωB97M-V": 126.8, "PBE0-D3(BJ)": 107.7, "r²SCAN-D4": 71.3, "LC-ωPBE-D3(BJ)": 145.8, "CCSD(T)": 124.8, "ωB97M-V in C-PCM": 129.5}, {"member": "HO₂⁻, as an oxidant", "ωB97M-V": 62.5, "PBE0-D3(BJ)": 48.8, "r²SCAN-D4": 25.3, "LC-ωPBE-D3(BJ)": 87.2, "CCSD(T)": 52.0, "ωB97M-V in C-PCM": 53.5}, {"member": "peracetic acid, as an oxidant", "ωB97M-V": 97.9, "PBE0-D3(BJ)": 82.3, "LC-ωPBE-D3(BJ)": 113.4, "ωB97M-V in C-PCM": 106.1}, {"member": "H₂O₂ with HF, as an oxidant", "ωB97M-V": 115.3, "PBE0-D3(BJ)": 92.3, "r²SCAN-D4": 63.4, "LC-ωPBE-D3(BJ)": 127.0, "CCSD(T)": 113.2, "ωB97M-V in C-PCM": 121.1}, {"member": "H₂O₂ with F⁻, as an oxidant", "ωB97M-V": 111.5, "PBE0-D3(BJ)": 93.8, "r²SCAN-D4": 60.4, "LC-ωPBE-D3(BJ)": 135.8, "CCSD(T)": 106.0, "ωB97M-V in C-PCM": 100.6}, {"member": "H₂O₂ with NH₃, as an oxidant", "ωB97M-V": 99.9, "PBE0-D3(BJ)": 81.3, "r²SCAN-D4": 47.5, "LC-ωPBE-D3(BJ)": 121.0}, {"member": "H₂O₂ with HCl, as an oxidant", "ωB97M-V": 104.8, "PBE0-D3(BJ)": 96.0, "r²SCAN-D4": 69.8, "LC-ωPBE-D3(BJ)": 118.7, "ωB97M-V in C-PCM": 98.0}, {"member": "peracetic acid with HF, as an oxidant", "ωB97M-V": 107.7, "PBE0-D3(BJ)": 88.5, "r²SCAN-D4": 58.2, "LC-ωPBE-D3(BJ)": 122.1, "ωB97M-V in C-PCM": 107.2}, {"member": "H₂SO₅, as an oxidant", "ωB97M-V": 119.4, "LC-ωPBE-D3(BJ)": 132.4, "ωB97M-V in C-PCM": 119.5}, {"member": "ClO⁻, as an oxidant", "ωB97M-V": 70.9, "PBE0-D3(BJ)": 54.8, "r²SCAN-D4": 32.4, "LC-ωPBE-D3(BJ)": 95.5, "CCSD(T)": 65.6, "ωB97M-V in C-PCM": 65.9}]}, {"quantity": "the free energy of the whole reaction with the neutral reagent, between separate molecules with no explicit water at 25 °C, in kJ/mol", "methods_and_checks": ["Each cluster is a free molecule, whose name gives the bond that breaks after a dash, or as atoms 1 and 2 of its SMILES, and one step's rate isn't a film's etch rate. The functionals' values are def2-TZVPD single points by PySCF 2.15.1, in SMD water unless another continuum is named, on B3LYP-D4's structures, which a learned potential proposed, and with B3LYP-D4's vibrations. Any CCSD(T) is Psi4 1.11's DLPNO, with MP2's correction to the basis limit and ωB97M-V's solvation. The separate reactants are the cluster alone, and the etchant with its waters, each at 1 mol/L but for water, which is pure.", "Against eight measured equilibria, ωB97M-V's net reactions are 28 kJ/mol (109%) too favourable for the four in which HF replaces a borate's OH, and 6 (47%) off on average for the rest.", {"for": ["HF"], "about": "Against the NBS tables (Wagman et al., J. Phys. Chem. Ref. Data 11, Suppl. 2, 1982), ωB97M-V in SMD hydrates a lone HF 14 kJ/mol (43%) too weakly, and a water 4 kJ/mol (16%) too strongly, which by itself makes the side with HF too high."}], "members": [{"member": "water", "ωB97M-V": -73.5, "PBE0-D3(BJ)": -64.8, "r²SCAN-D4": -76.7, "LC-ωPBE-D3(BJ)": -69.2, "CCSD(T)": -71.4, "ωB97M-V in C-PCM": -81.1}, {"member": "HF", "ωB97M-V": -107.1, "PBE0-D3(BJ)": -96.2, "r²SCAN-D4": -111.8, "LC-ωPBE-D3(BJ)": -101.3, "CCSD(T)": -104.6, "ωB97M-V in C-PCM": -111.8}, {"member": "H₂O₂, as an oxidant", "ωB97M-V": -431.0, "PBE0-D3(BJ)": -423.0, "r²SCAN-D4": -425.9, "LC-ωPBE-D3(BJ)": -431.2, "CCSD(T)": -441.7, "ωB97M-V in C-PCM": -428.7}, {"member": "peracetic acid, as an oxidant", "ωB97M-V": -434.4, "PBE0-D3(BJ)": -424.0, "r²SCAN-D4": -419.8, "LC-ωPBE-D3(BJ)": -435.6, "CCSD(T)": -442.3, "ωB97M-V in C-PCM": -430.1}, {"member": "H₂SO₅, as an oxidant", "ωB97M-V": -453.2, "PBE0-D3(BJ)": -445.1, "r²SCAN-D4": -440.5, "LC-ωPBE-D3(BJ)": -456.9, "CCSD(T)": -461.5, "ωB97M-V in C-PCM": -449.9}], "agreement": {"margin": 4.0, "all methods": {"on_each_member's_sign": {"agree": 5, "disagree": 0}, "on_each_pair's_order": {"agree": 9, "disagree": 1}}, "PBE0-D3(BJ) against ωB97M-V": {"on_each_member's_sign": {"agree": 5, "disagree": 0}, "on_each_pair's_order": {"agree": 9, "disagree": 0, "too_close_to_tell": 1}, "mean_difference": 9.22, "mean_absolute_difference_as_percent_of_the_mean_size": 3.1, "mean_absolute_difference_in_changes_between_members_as_percent_of_their_mean_size": 0.7}, "r²SCAN-D4 against ωB97M-V": {"on_each_member's_sign": {"agree": 5, "disagree": 0}, "on_each_pair's_order": {"agree": 9, "disagree": 0, "too_close_to_tell": 1}, "mean_difference": 4.9, "mean_absolute_difference_as_percent_of_the_mean_size": 2.7, "mean_absolute_difference_in_changes_between_members_as_percent_of_their_mean_size": 5.0}, "LC-ωPBE-D3(BJ) against ωB97M-V": {"on_each_member's_sign": {"agree": 5, "disagree": 0}, "on_each_pair's_order": {"agree": 9, "disagree": 0, "too_close_to_tell": 1}, "mean_difference": 1.0, "mean_absolute_difference_as_percent_of_the_mean_size": 1.0, "mean_absolute_difference_in_changes_between_members_as_percent_of_their_mean_size": 2.3}, "CCSD(T) against ωB97M-V": {"on_each_member's_sign": {"agree": 5, "disagree": 0}, "on_each_pair's_order": {"agree": 9, "disagree": 0, "too_close_to_tell": 1}, "mean_difference": -4.46, "mean_absolute_difference_as_percent_of_the_mean_size": 2.1, "mean_absolute_difference_in_changes_between_members_as_percent_of_their_mean_size": 3.4}, "ωB97M-V in C-PCM against ωB97M-V": {"on_each_member's_sign": {"agree": 5, "disagree": 0}, "on_each_pair's_order": {"agree": 9, "disagree": 0, "too_close_to_tell": 1}, "mean_difference": -0.48, "mean_absolute_difference_as_percent_of_the_mean_size": 1.5, "mean_absolute_difference_in_changes_between_members_as_percent_of_their_mean_size": 2.9}}}]}